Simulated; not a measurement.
{"formula": "NiO", "space_group": "Fm-3m", "property": "the elastic constants, and the bulk, shear and Young's moduli, in a hybrid", "method": {"name": "small strains in a hybrid, starting from the crystal as relaxed in PBE0", "program": "dft", "run_in": "PBE0", "as_run": ["The DFT code strained the relaxed crystal in PBE0. Its stresses aren't corrected for its coarse k-mesh, since r²SCAN may not hold this insulator's state."], "in_general": "The crystal is strained slightly along each independent direction, in the hybrid that relaxed it and its own magnetic order. Each cell's atoms are relaxed on a coarse k-mesh, and r²SCAN's change of stress on a fine one corrects for that, except in a magnetic or correlated insulator, or where a strain nearly closes r²SCAN's gap. The moduli are Hill's means at 0 K. The DFT code relaxes the crystal and each strained cell's atoms, and gives the stresses. Our own scripts combine them and fit the constants."}, "notes": ["The DFT code strained the relaxed crystal in PBE0. Its stresses aren't corrected for its coarse k-mesh, since r²SCAN may not hold this insulator's state."], "structure": {"cell": {"a": 4.175}, "sites": [["Ni", "4a", 0, 0, 0], ["O", "4b", 0.5, 0.5, 0.5]], "relaxed_in": "PBE0", "starting_structure": "a measured one from the Crystallography Open Database"}, "values": {"bulk_modulus_in_GPa": 213, "shear_modulus_in_GPa": 108, "Young's_modulus_in_GPa": 277}, "notes_on_the_results": {"notes": ["Elastic constants in GPa (atoms relaxed under strains of about 1%, averaged over magnetic domains): C₁₁ = 391, C₁₂ = 124, C₄₄ = 93.3.", "A polycrystal, by Hill's mean: bulk modulus 213 GPa, shear modulus 108 GPa, Young's modulus 277 GPa, Poisson's ratio 0.28."]}, "run_times": {"this_calculation": ["PBE0 relaxation in a fixed cell for the elastic constants, 5 runs (4 atoms, 196 k-points, spin-polarised, 1 step): 15 to 27 s each on 16 vCPUs, summing to 1.9 min."]}}